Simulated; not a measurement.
{"material": "amorphous SiO₂/largely crystalline HfO₂ with an oxide layer of 50% Eu and 50% Nb", "family": "dipole layers between amorphous silica and largely crystalline hafnia", "design": {"dopant": "Eu", "codopant": "Nb", "share": 50}, "added_cations_1e14_per_cm2": {"Eu": 3.63, "Nb": 3.63}, "method": "Learned potentials made this structure. NEP89 quenched the two films, and PET-MAD relaxed them, and then, with every mass set to 25 u, melted the middle of the stack at 5000 K, held it at 3200 K for 4.5 ps, cooled it to 1400 K in 9 ps and then to 100 K, and relaxed it. r²SCAN in VASP at 420 eV (PAW, Γ point, dipole correction) then relaxed it for up to 12 steps, towards 0.12 eV/Å. Atoms tagged 0 stayed where the potentials put them, and those tagged 2 moved as one body. A threshold shift is the vacuum step of a blank, which is the same stack with a layer of HfO₂, less this stack's. The learned potential is poor for open 4f shells, so it melted Y in place of Eu, and only the DFT relaxation tells the two apart. There Eu is trivalent, with its 4f electrons held in the core, so their levels are left out of the gap. Our DFT code has no PAW file of Eu, Gd or Yb with 4f in the core, so VASP calculated these cells. The undoped ones are our DFT code's.", "check_against_measurements": "This method missed its check: for six elements, differences between mean shifts were 0.32 V off, where 0.25 was allowed and predicting no change gives 0.44. That supports a large change's direction, and not its size. The other quantities are unchecked. No measured shift was compared for Eu. No measured shift was compared for Nb.", "limits": "There is no silicon channel, gate metal or fixed charge, and the layer was put at the interface by hand. The potentials have no explicit long-range electrostatics. PET-MAD's energies favour large dipoles more than r²SCAN's do, so it probably exaggerates differences between layers. The slab's free faces can set its gap. The melt's height is fixed by an assumed volume for each oxide, which the added thickness mostly repeats.", "note": "This is one small glass. Its step scatters from glass to glass by 0.6 to 1.2 V, depending on the layer, so only the mean of many is a prediction. A state's shares are of its weight inside VASP's PAW spheres, and another division would give other shares.", "zero_of_the_shifts": "The blank only adds HfO₂ to HfO₂, which should shift nothing, yet its vacuum step lies 0.26 ± 0.05 V from that of the stack with no layer, for an unknown cause. So the zero of these shifts is unsure by about that much, and those from the blank were mostly more negative than the measured ones. This layer's mean shift is negative from the blank and positive from the stack with no layer, so the calculation doesn't show which way it moves a threshold.", "threshold_shift_of_all_cells_V": {"mean": -0.213, "standard_error": 0.067, "cells": 127, "mean_from_the_stack_with_no_layer": 0.052}, "r2SCAN": {"vacuum_step_hafnia_less_silica_eV": -1.645, "slab_gap_eV": 3.449, "highest_filled_state_shares": {"O": 0.94, "Si": 0.0, "Hf": 0.06, "Eu": 0.0, "Nb": 0.0}, "lowest_empty_state_shares": {"O": 0.14, "Si": 0.0, "Hf": 0.09, "Eu": 0.03, "Nb": 0.74}, "threshold_shift_V": -0.741, "largest_force_left_eV_per_angstrom": 0.165, "dopants": {"Eu": {"effective_coordination_number": 5.44, "oxygen_bond_angstrom": 2.313, "share_of_its_oxygens_on_Si": 0.35, "share_of_its_oxygens_on_Hf": 0.57}, "Nb": {"effective_coordination_number": 5.13, "oxygen_bond_angstrom": 1.966, "share_of_its_oxygens_on_Si": 0.32, "share_of_its_oxygens_on_Hf": 0.59}}, "Si_O_Si_bridges": 42, "oxygens_on_one_Si": 12, "O_O_bonds": 0}, "structure_from_the_learned_potentials": {"cell_angstrom": [10.5, 10.5, 30.0], "elements": "O Si Si Si O O O Si O O O Si Si O Si O Si Si Si O Si O O Si O O O Si Si O O O O O Si O O Si O O Si O O O O Si O O Si O O O O Si O Si O O O Si Si O O Si O O O O O O O O Hf O O Hf O O O O Hf O O Hf Hf O Hf O O O Hf O Hf O O O O O Hf O Hf O O O Hf O O Hf O O Hf Hf O O Hf O O O O Hf Hf O O O O Hf O Hf O O Hf O O O Hf O O O Hf O Hf O O Hf O O Eu Nb O O O O O Nb O Eu O O O O O Nb Eu Eu O O Nb O", "tags": "111000111110010001101110010110011100010110000011001010110000011100100001212122111212211222111112212121112212111121222211221111222212112222221121111111111111111111111111", "positions_angstrom": [[6.078, 0.674, 13.788], [4.238, 3.805, 11.685], [6.375, 7.448, 9.358], [1.159, 3.825, 6.234], [6.919, 7.622, 6.25], [6.469, 1.469, 6.471], [10.138, 4.374, 10.281], [8.942, 3.872, 11.28], [4.569, 0.151, 11.479], [0.093, 10.053, 13.605], [3.698, 8.143, 11.362], [8.874, 3.632, 6.56], [10.361, 4.846, 8.735], [0.314, 9.35, 16.896], [3.841, 4.795, 6.038], [1.033, 4.197, 7.821], [7.846, 0.888, 7.149], [8.198, 1.227, 10.208], [4.282, 9.458, 10.383], [4.77, 3.497, 5.639], [7.486, 6.571, 11.894], [9.752, 0.751, 10.381], [5.38, 2.677, 12.045], [8.081, 8.376, 7.134], [1.217, 0.791, 8.471], [8.178, 5.108, 12.077], [1.856, 8.238, 7.652], [5.268, 7.746, 17.131], [0.552, 10.44, 9.752], [8.982, 2.022, 6.853], [10.392, 9.069, 9.103], [6.985, 6.392, 10.377], [5.648, 8.684, 10.059], [3.754, 7.473, 13.687], [2.26, 1.358, 7.368], [3.602, 4.779, 7.637], [3.718, 9.927, 8.861], [10.122, 3.382, 13.941], [2.317, 4.683, 5.446], [8.087, 2.86, 10.347], [5.809, 1.063, 12.242], [7.567, 8.204, 8.693], [1.594, 2.268, 6.219], [10.159, 4.002, 5.608], [4.715, 6.122, 5.716], [6.066, 3.047, 6.522], [4.414, 5.435, 11.933], [9.182, 3.834, 15.184], [0.318, 7.854, 8.127], [0.245, 6.421, 8.901], [1.594, 10.047, 10.934], [8.157, 9.908, 6.592], [2.439, 7.038, 15.91], [4.162, 3.597, 8.579], [9.419, 2.975, 12.552], [4.535, 6.996, 12.324], [7.372, 3.883, 5.998], [3.384, 2.216, 8.18], [7.768, 0.681, 8.734], [3.17, 9.232, 7.485], [5.41, 7.195, 6.726], [4.003, 3.852, 10.11], [8.547, 7.752, 12.283], [3.694, 6.55, 15.079], [5.585, 6.609, 8.241], [2.811, 0.039, 6.592], [7.141, 0.708, 11.337], [9.612, 7.793, 7.006], [8.996, 4.578, 7.882], [4.389, 8.449, 6.794], [5.712, 3.369, 8.094], [5.074, 6.667, 15.912], [4.221, 10.486, 24.126], [1.685, 8.731, 20.822], [5.694, 10.487, 22.741], [3.047, 10.438, 20.47], [2.929, 8.743, 24.498], [8.214, 6.985, 22.546], [9.614, 5.269, 20.426], [7.485, 6.59, 18.841], [0.134, 0.402, 15.561], [8.217, 3.486, 22.548], [4.372, 1.11, 17.369], [4.221, 3.486, 24.128], [6.805, 5.239, 23.032], [6.724, 2.306, 16.846], [0.641, 5.156, 19.128], [5.688, 6.987, 22.739], [0.122, 1.736, 24.549], [0.122, 8.737, 24.551], [5.906, 1.848, 18.865], [7.038, 5.322, 20.949], [8.602, 3.323, 20.422], [0.632, 4.634, 13.686], [9.633, 3.708, 18.295], [2.968, 10.487, 22.54], [5.369, 8.735, 24.554], [4.266, 8.852, 20.509], [9.473, 3.486, 24.129], [9.05, 1.471, 16.274], [1.555, 5.241, 23.027], [4.634, 3.664, 18.697], [1.616, 1.268, 16.893], [1.706, 4.246, 16.055], [1.558, 1.738, 23.025], [0.437, 6.99, 22.736], [7.244, 8.709, 20.944], [6.808, 1.736, 23.034], [6.981, 1.741, 20.839], [9.467, 1.577, 20.255], [8.24, 6.842, 16.962], [8.394, 7.078, 20.508], [5.693, 3.487, 22.742], [1.771, 5.134, 20.901], [1.558, 8.739, 23.024], [0.442, 10.488, 22.735], [0.12, 5.238, 24.551], [5.367, 5.238, 24.554], [9.517, 8.722, 19.718], [3.142, 3.422, 20.46], [9.471, 6.987, 24.128], [8.219, 10.48, 22.548], [10.17, 6.623, 17.734], [2.342, 9.832, 18.579], [0.669, 2.193, 14.383], [8.194, 0.005, 20.319], [2.966, 3.489, 22.544], [9.476, 10.484, 24.128], [8.18, 5.239, 24.502], [8.182, 1.739, 24.503], [0.72, 8.516, 18.648], [2.926, 5.243, 24.498], [2.35, 10.091, 15.035], [4.884, 6.93, 18.506], [6.807, 8.737, 23.032], [2.962, 6.996, 22.542], [0.441, 3.489, 22.736], [2.93, 1.74, 24.497], [4.218, 6.988, 24.127], [5.37, 1.736, 24.554], [3.292, 7.158, 20.437], [4.308, 1.54, 20.096], [8.18, 8.736, 24.504], [5.869, 5.253, 19.288], [1.962, 1.749, 20.958], [6.806, 8.287, 16.88], [2.069, 9.248, 12.946], [9.486, 8.452, 13.795], [9.1, 7.055, 15.116], [7.128, 0.262, 18.647], [0.682, 7.607, 13.63], [1.878, 6.854, 18.947], [3.416, 2.31, 15.085], [8.388, 3.28, 16.904], [2.894, 3.349, 12.436], [3.072, 3.02, 17.18], [4.331, 5.358, 20.583], [7.566, 5.043, 16.723], [7.184, 3.525, 18.99], [1.895, 3.621, 18.9], [3.597, 5.048, 14.486], [2.39, 3.534, 14.282], [0.624, 6.086, 15.405], [6.982, 0.294, 15.816], [6.131, 7.12, 12.652], [4.36, 9.031, 16.831], [2.99, 10.424, 16.783], [8.678, 9.673, 15.058]]}, "structure_after_r2SCAN": {"cell_angstrom": [10.5, 10.5, 30.0], "elements": "O Si Si Si O O O Si O O O Si Si O Si O Si Si Si O Si O O Si O O O Si Si O O O O O Si O O Si O O Si O O O O Si O O Si O O O O Si O Si O O O Si Si O O Si O O O O O O O O Hf O O Hf O O O O Hf O O Hf Hf O Hf O O O Hf O Hf O O O O O Hf O Hf O O O Hf O O Hf O O Hf Hf O O Hf O O O O Hf Hf O O O O Hf O Hf O O Hf O O O Hf O O O Hf O Hf O O Hf O O Eu Nb O O O O O Nb O Eu O O O O O Nb Eu Eu O O Nb O", "tags": "111000111110010001101110010110011100010110000011001010110000011100100001212122111212211222111112212121112212111121222211221111222212112222221121111111111111111111111111", "positions_angstrom": [[5.999, 0.599, 13.747], [4.227, 3.784, 11.678], [6.356, 7.466, 9.347], [1.159, 3.825, 6.234], [6.919, 7.622, 6.25], [6.469, 1.469, 6.471], [10.11, 4.363, 10.278], [8.846, 3.881, 11.204], [4.557, 0.178, 11.428], [-0.081, 10.042, 13.49], [3.723, 8.14, 11.381], [8.874, 3.632, 6.56], [10.361, 4.846, 8.735], [0.203, 9.337, 16.817], [3.841, 4.795, 6.038], [1.033, 4.197, 7.821], [7.846, 0.888, 7.149], [8.18, 1.257, 10.187], [4.279, 9.464, 10.372], [4.77, 3.497, 5.639], [7.4, 6.573, 11.871], [9.742, 0.796, 10.355], [5.355, 2.673, 12.094], [8.081, 8.376, 7.134], [1.217, 0.791, 8.471], [8.138, 5.133, 12.022], [1.856, 8.238, 7.652], [5.032, 7.713, 17.058], [0.527, 10.46, 9.729], [8.982, 2.022, 6.853], [10.392, 9.069, 9.103], [6.839, 6.372, 10.387], [5.649, 8.711, 10.044], [3.607, 7.29, 13.674], [2.26, 1.358, 7.368], [3.602, 4.779, 7.637], [3.718, 9.927, 8.861], [9.91, 3.313, 13.826], [2.317, 4.683, 5.446], [8.018, 2.894, 10.221], [5.78, 1.058, 12.217], [7.567, 8.204, 8.693], [1.594, 2.268, 6.219], [10.159, 4.002, 5.608], [4.715, 6.122, 5.716], [6.066, 3.047, 6.522], [4.392, 5.39, 11.987], [9.054, 3.872, 15.087], [0.318, 7.854, 8.127], [0.245, 6.421, 8.901], [1.576, 10.058, 10.897], [8.157, 9.908, 6.592], [2.232, 6.817, 15.828], [4.162, 3.597, 8.579], [9.156, 2.902, 12.474], [4.493, 6.954, 12.341], [7.372, 3.883, 5.998], [3.384, 2.216, 8.18], [7.768, 0.681, 8.734], [3.17, 9.232, 7.485], [5.41, 7.195, 6.726], [4.089, 3.869, 10.103], [8.426, 7.809, 12.119], [3.523, 6.34, 15.05], [5.585, 6.609, 8.241], [2.811, 0.039, 6.592], [7.135, 0.754, 11.333], [9.612, 7.793, 7.006], [8.996, 4.578, 7.882], [4.389, 8.449, 6.794], [5.712, 3.369, 8.094], [4.876, 6.548, 15.914], [4.1, 10.452, 23.959], [1.558, 8.7, 20.682], [5.573, 10.453, 22.574], [2.923, 10.424, 20.324], [2.808, 8.71, 24.331], [8.093, 6.952, 22.38], [9.489, 5.288, 20.293], [7.288, 6.613, 18.743], [-0.039, 0.362, 15.483], [8.096, 3.452, 22.381], [4.283, 1.101, 17.253], [4.101, 3.453, 23.962], [6.685, 5.206, 22.865], [6.541, 2.326, 16.767], [0.522, 5.142, 19.001], [5.568, 6.954, 22.572], [0.002, 1.702, 24.382], [0.001, 8.704, 24.384], [5.789, 1.833, 18.777], [6.935, 5.262, 20.807], [8.495, 3.337, 20.288], [0.46, 4.51, 13.46], [9.537, 3.708, 18.232], [2.847, 10.454, 22.373], [5.248, 8.702, 24.387], [4.125, 8.839, 20.368], [9.352, 3.452, 23.962], [8.932, 1.499, 16.22], [1.434, 5.207, 22.86], [4.565, 3.632, 18.645], [1.437, 1.304, 16.813], [1.443, 4.074, 15.851], [1.438, 1.705, 22.858], [0.317, 6.956, 22.569], [7.121, 8.692, 20.8], [6.688, 1.703, 22.867], [6.832, 1.704, 20.69], [9.305, 1.568, 20.123], [8.059, 6.867, 16.879], [8.276, 7.074, 20.359], [5.572, 3.454, 22.575], [1.629, 5.076, 20.751], [1.437, 8.705, 22.857], [0.322, 10.455, 22.568], [-0.001, 5.204, 24.384], [5.246, 5.204, 24.388], [9.37, 8.726, 19.591], [3.01, 3.386, 20.302], [9.35, 6.954, 23.961], [8.099, 10.447, 22.381], [9.977, 6.615, 17.647], [2.173, 9.857, 18.489], [0.428, 2.089, 14.236], [8.065, -0.015, 20.179], [2.845, 3.455, 22.378], [9.355, 10.451, 23.961], [8.059, 5.206, 24.335], [8.062, 1.705, 24.336], [0.6, 8.507, 18.556], [2.805, 5.209, 24.331], [2.102, 10.06, 14.942], [4.687, 6.908, 18.454], [6.686, 8.704, 22.865], [2.841, 6.963, 22.375], [0.32, 3.456, 22.569], [2.809, 1.706, 24.33], [4.098, 6.955, 23.96], [5.249, 1.703, 24.387], [3.178, 7.137, 20.285], [4.17, 1.508, 19.97], [8.059, 8.703, 24.338], [5.743, 5.242, 19.195], [1.828, 1.738, 20.794], [6.564, 8.275, 16.796], [1.963, 9.171, 12.897], [9.31, 8.468, 13.697], [8.825, 7.077, 15.016], [7.005, 0.248, 18.496], [0.485, 7.553, 13.569], [1.734, 6.836, 18.827], [3.167, 2.044, 14.88], [8.238, 3.28, 16.84], [2.806, 3.324, 12.276], [3.102, 3.139, 16.94], [4.197, 5.333, 20.471], [7.42, 5.079, 16.627], [7.092, 3.508, 18.859], [1.858, 3.682, 18.692], [3.525, 4.789, 14.57], [2.172, 3.348, 14.094], [0.339, 5.944, 15.263], [6.793, 0.223, 15.843], [6.078, 7.095, 12.712], [4.084, 8.951, 16.722], [2.806, 10.476, 16.67], [8.599, 9.691, 15.079]]}, "run_times": ["melt and quench of 2 cells with the learned potential PET-MAD, 64 runs (168 atoms): 2,501 to 6,194 s each on 4 vCPUs (AMD EPYC, Intel Xeon).", "r²SCAN relaxation in VASP, 128 runs (168 atoms): 1,434 to 18,487 s each on 16 vCPUs (AMD EPYC, Intel Xeon).", "HSE06 single point in VASP, 4 runs (168 atoms): 1,682 to 2,807 s each on 16 vCPUs (AMD EPYC, Intel Xeon)."]}